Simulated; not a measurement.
{"formula": "Ba3Fe2RhO9", "space_group": "P-3m1", "property": "altermagnetism and spin splitting", "method": {"name": "r²SCAN+U (U = 2.5 eV on Fe)", "program": "dft", "known_error": "Its classing of a given order agreed with a second analysis for all 137 antiferromagnets in our tests, so it is as sure as the calculated order and structure."}, "notes": ["In the calculated order, spins are opposed in all of the Fe–Fe pairs at 3.87 Å and in none of the Fe–Rh pairs at 4.11 Å. The real crystal's pattern can be another.", "The remaining notes are on the crystal's structure and ground state.", "r²SCAN+U can choose the wrong magnetic order, or give one to a crystal that really has none."], "caution": "The crystal's structure or ground state is in some doubt; see the notes after the results.", "structure": {"cell": {"a": 5.693, "c": 6.982}, "sites": [["Ba", "1a", 0, 0, 0], ["Ba", "2d", "1/3", "2/3", 0.3359], ["Fe", "2d", "1/3", "2/3", 0.8543], ["Rh", "1b", 0, 0, 0.5], ["O", "3e", 0.5, 0, 0], ["O", "6i", 0.1618, 0.8382, 0.6605]], "relaxed_in": "r²SCAN+U (U = 2.5 eV on Fe)", "starting_structure": "a calculated one from the Alexandria database"}, "values": {"is_altermagnet": false, "largest_spin_moment_within_a_sphere_μB": 3.82}, "ground_state": {"method": "r²SCAN+U", "program": "dft", "energy_above_hull_meV_per_atom": 15, "magnetic_order": "antiferromagnetic"}, "notes_on_the_results": {"notes": ["It isn't an altermagnet, since a translation takes one spin's atoms to the other's, which makes the two spins' bands the same at every k-point. None of the orders that were searched is one.", "The remaining notes are on the crystal's structure and ground state.", "The crystal lies 15 meV per atom above another structure of this formula, one built by analogy with a form of Ba₃Fe₂TiO₉, in space group P6_3mc.", "The crystal has moments on Rh, which has no U, and in our tests on such compounds the gap in r²SCAN+U was typically a third of HSE06's.", "The ground state leaves out spin–orbit coupling, which is strong on Rh, and can change or remove the moments, and with them the order and any gap."]}}